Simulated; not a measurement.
{"formula": "Pd3P", "space_group": "Pnma", "property": "phonon-limited electrical resistivity", "method": {"name": "An attempt at harmonic phonons and their coupling to the electrons by linear response in r²SCAN, without spin–orbit coupling", "program": "dft", "known_error": "In our tests, several metals that have been made had an imaginary phonon in PBEsol, and of the 48 that didn't, three had one in r²SCAN."}, "caution": "The crystal's structure or ground state is in some doubt; see the notes after the results.", "structure": {"cell": {"a": 6.034, "b": 7.455, "c": 5.21}, "sites": [["Pd", "4c", 0.0277, 0.25, 0.1299], ["Pd", "8d", 0.1729, 0.0632, 0.6637], ["P", "4c", 0.3812, 0.25, 0.959]], "relaxed_in": "r²SCAN", "starting_structure": "a measured one from the Crystallography Open Database"}, "values": {"resistivity_300K_microohm_cm": null}, "ground_state": {"method": "r²SCAN", "program": "dft", "energy_above_hull_meV_per_atom": 0, "magnetic_order": "none"}, "notes_on_the_results": {"notes": ["No value is given. In r²SCAN it has an imaginary harmonic phonon, of 3.0i meV at Γ. The crystal may distort, or be held by its atoms' own motion, or the functional may be wrong. A mode this small can also come from too few k-points. In that phonon, Pd has 68% of the atoms' mean square displacement and P 32%. That displacement is 57% along c, 32% along b and 11% along a. Of the mean square motion between Pd and its nearest neighbours (P), 1% is along the bonds and the rest across them.", "The remaining notes are on the crystal's structure and ground state.", "Learned potentials relaxed some other structures of this formula and put them higher, and DFT didn't calculate them, so one may still be lower."]}, "run_times": {"this_property": ["r²SCAN single point, 2 runs (16 atoms): 11 s (54 k-points) and 41 s (420 k-points) on 4 vCPUs (Intel Xeon).", "r²SCAN relaxation (16 atoms, 160 k-points, 5 steps): 11 s on 16 vCPUs (AMD EPYC).", "r²SCAN DFPT electron–phonon coupling with its ground state, Boltzmann resistivity and Eliashberg equations, stopped early after an imaginary phonon (16 atoms, 216 k-points, 8-point q-mesh): 9.6 min on 60 vCPUs (Intel Xeon).", "Together these used 9.7 vCPU-hours."]}}